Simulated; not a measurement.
{"what": "The least recoil energy that knocks Mo off a surface, as in sputtering and in the ion step of plasma atomic layer etching", "surface": "bare Mo(100), then modified (added N: 2 in the cell, or 2.5 per nm²)", "kick": "It's given to the Mo atom, along the outward normal.", "series": "Other records change the material, its ending, the modifier, its coverage, the kicked atoms or the angle.", "method": "Born–Oppenheimer molecular dynamics in plane-wave PAW DFT, with r²SCAN in VASP, a cutoff of 400 eV and no dipole correction. It has a shifted 2×2 mesh, Gaussian smearing of 0.2 eV, whose free energy it follows, and the PAW files Mo and N.", "search": "The kicked atoms are given one common velocity, and the rest start still, at 0 K. Velocity Verlet moves them on VASP's forces, with no thermostat and a time step that keeps each move under about 0.1 Å. As bonds stretch, the electrons are solved again from spin-polarised starts, and a lower state is taken. A trial near the threshold then goes back to about where that state became the lower. The energy that it still gains is added to the outward motion of the kicked atoms and their ligands. A trial ends once the leading atom has turned back, or has come clear, with whatever it carries, by 2.5 Å more than the covalent radii's sum and at least 4 Å, or by 0.8 Å less once it's over the whole slab and pulled by under 0.2 eV/Å. One that does neither in 1.6 ps or 700 steps, or that nears the slab's next image, counts as not leaving. One that is clear counts as leaving if it has energy to spare. That is its kinetic energy along the normal, less the binding that remains and the numerical drift of the total energy, of which a hot molecule, or one with atoms that weren't kicked, is charged only its rise's share. The binding comes from the slab and the fragment calculated apart, each neutral and as it stands. Kicks are tried until one that takes it off and one that doesn't lie within 6%. That assumes that a stronger kick never does less, which can fail where the atom runs into others or can take them with it. Where that seemed likely, a weaker kick was tried too.", "limits": "This is one site and one direction, and counts only the first flight. What leaves is taken to be neutral, and the electrons stay in their lowest state that was found. Their total spin is free to change, which a real flight may be too quick for, and would then cost more. There are no vibrations, which would spread the threshold, and no spin–orbit coupling, which would lower it for a heavy open-shell atom. It isn't the ion energy at which sputtering begins, since an ion passes on only part of its energy, and that has to be turned outwards.", "check_against_measurements": "Three thresholds in r²SCAN were checked against electron-beam damage. A threshold's largest part is the energy to free an atom, which was checked by 24 elements' cohesive energies, without zero-point or spin–orbit terms. In r²SCAN those are a mean of 0.36 eV (6%) off, and the differences between elements 0.51 eV (25%), of which 94% have the right sign. The three thresholds meet the marks that were set beforehand, but those differences miss theirs, of 20%, so a comparison between elemental solids is rough. Mo's own cohesive energy is 5.70 eV, 16.5% under the measured one (Kittel, 2005). Its bonds to other elements weren't checked.", "slab": "Mo₅₆N₂, over 79 Å². The slab was cut from the bulk crystal, with 7 atomic layers. The lowest 2 are held at the bulk's places. The modified layer is the lowest, in r²SCAN+rVV10 in our DFT code, of those that learned potentials proposed after 7,708 trial structures. A plasma leaves a layer that is less ordered, and often thicker. Its lattice is r²SCAN+rVV10's, from our DFT code. Its free atoms were relaxed in r²SCAN in VASP, to a largest force of 0.03 eV/Å.", "threshold_in_r²SCAN": {"eV": 6.61, "between_eV": [6.428, 6.782], "found": "as the middle of those two kicks, to within 2.7%", "the_Mo_leaves_just_above_it_as": "Mo", "ratio_to_the_frozen_removal_energy": 0.97}, "doubts": ["Some of these results are doubtful; see the notes after them."], "the_kicked_atoms": {"about": "In r²SCAN, before the kick. Bonds are judged by distance, up to 1.25 times the covalent radii's sum, but none is counted between a compound's cations, and only one for an H on a non-metal. Bader's charges scatter by about 0.1 e between like atoms.", "kicked_mass_Da": 96.0, "depth_of_the_Mo_under_the_highest_atom_Å": 0.47, "bonds_to_the_rest_Å": {"Mo–Mo": [2.67, 2.67, 2.77, 2.77, 3.02, 3.02, 3.02, 3.02, 3.14], "Mo–N": [2.27, 2.27]}, "Bader_charges_e": {"the_kicked_Mo": 0.43, "mean_of_the_atoms_that_hold_it": {"Mo": 0.17, "N": -1.32}}, "the_slab's_moment_μB": 9.71}, "frozen_removal_energy": {"about": "The energy to take the kicked atoms far away with every atom frozen, theirs and the slab's, as single points on the r²SCAN structure. The slab and the free atoms are each neutral, and each the lowest that a few starting spins led to. The other methods start from r²SCAN's electronic states, and only rVV10 has long-range dispersion. Nothing relaxes, so it's more than a desorption energy.", "eV": {"r²SCAN": 6.83, "r²SCAN+rVV10": 7.23, "PBEsol": 8.48, "RPBE": 6.56}, "the_methods": "agree that it costs energy", "spread_eV": 1.92, "spread_%_of_r²SCAN's": 28.1, "moments_in_r²SCAN_μB": {"free Mo": 6, "the slab that is left": 9.31}, "note": "The slab that is left has 0.1 μB in PBEsol and 0.0 μB in RPBE."}, "trials_in_r²SCAN": [{"kick_eV": 6.428, "outcome": "the Mo turned back", "after_fs": 439, "steps_calculated": 158, "highest_rise_Å": 3.71, "gained_by_changes_of_spin_state_eV": 0.68, "drift_of_the_total_energy_%_of_the_kick": -0.6}, {"kick_eV": 6.782, "outcome": "Mo leaves", "after_fs": 262, "steps_calculated": 95, "highest_rise_Å": 4.04, "kinetic_energy_along_the_normal_eV": 0.2, "binding_that_remains_eV": 0.17, "spare_eV": 0.15, "gained_by_changes_of_spin_state_eV": 0.7, "drift_of_the_total_energy_%_of_the_kick": -1.7}, {"kick_eV": 9.866, "outcome": "Mo leaves", "after_fs": 134, "steps_calculated": 52, "highest_rise_Å": 4.21, "kinetic_energy_along_the_normal_eV": 3.12, "binding_that_remains_eV": 0.16, "spare_eV": 3.25, "drift_of_the_total_energy_%_of_the_kick": -2.9}], "least_energy_of_a_particle_that_could_give_the_kick": {"about": "By the kinematics of one elastic head-on collision, from the r²SCAN threshold. They hold only for one direct hit from behind the atom, as by an electron that has crossed a thin foil, and aren't thresholds for a plasma's ions.", "an_ion_eV": {"He": 43.0, "Ne": 11.5, "Ar": 7.96, "Kr": 6.64, "Xe": 6.77}, "an_electron_keV": 235.0}, "tests_of_the_method": {"The frozen removal energy in r²SCAN on a shifted 4×4 mesh": {"eV": 6.91, "difference_eV": 0.07, "difference_%": 1.1}}, "structure": {"about": "In Å, with atoms counted from 0.", "cell": [[8.893, 0.0, 0.0], [0.0, 8.893, 0.0], [0.0, 0.0, 23.9]], "symbols": ["Mo", "Mo", "Mo", "Mo", "Mo", "Mo", "Mo", "Mo", "Mo", "Mo", "Mo", "Mo", "Mo", "Mo", "Mo", "Mo", "Mo", "Mo", "Mo", "Mo", "Mo", "Mo", "Mo", "Mo", "Mo", "Mo", "Mo", "Mo", "Mo", "Mo", "Mo", "Mo", "Mo", "Mo", "Mo", "Mo", "Mo", "Mo", "Mo", "Mo", "Mo", "Mo", "Mo", "Mo", "Mo", "Mo", "Mo", "Mo", "Mo", "Mo", "Mo", "Mo", "Mo", "Mo", "Mo", "Mo", "N", "N"], "positions": [[0.0, 2.223, 2.0], [2.223, 4.446, 2.0], [0.0, 6.67, 2.0], [2.223, 0.0, 2.0], [4.446, 2.223, 2.0], [6.67, 4.446, 2.0], [4.446, 6.67, 2.0], [6.67, 0.0, 2.0], [0.0, 0.0, 3.572], [2.223, 2.223, 3.572], [0.0, 4.446, 3.572], [2.223, 6.67, 3.572], [4.446, 0.0, 3.572], [6.67, 2.223, 3.572], [4.446, 4.446, 3.572], [6.67, 6.67, 3.572], [0.0, 6.67, 5.105], [2.223, -0.008, 5.112], [0.0, 2.223, 5.112], [2.223, 4.454, 5.112], [4.446, 6.67, 5.105], [6.669, -0.008, 5.112], [4.446, 2.223, 5.112], [6.669, 4.454, 5.112], [0.0, 4.448, 6.738], [2.223, 6.67, 6.716], [0.0, -0.002, 6.739], [2.223, 2.223, 6.683], [4.446, 4.448, 6.738], [6.669, 6.67, 6.716], [4.446, -0.002, 6.738], [6.669, 2.223, 6.683], [0.0, 2.223, 8.246], [2.223, 4.489, 8.258], [0.0, 6.67, 8.249], [2.223, -0.043, 8.258], [4.446, 2.223, 8.246], [6.669, 4.489, 8.258], [4.446, 6.67, 8.249], [6.669, -0.043, 8.258], [0.0, -0.002, 9.921], [2.223, 2.223, 9.73], [0.0, 4.449, 9.921], [2.223, 6.67, 9.917], [4.447, -0.002, 9.921], [6.669, 2.223, 9.73], [4.447, 4.449, 9.921], [6.67, 6.67, 9.917], [0.008, 6.67, 11.251], [2.221, 0.178, 11.312], [-0.001, 2.223, 11.39], [2.221, 4.269, 11.312], [4.454, 6.67, 11.251], [6.667, 0.178, 11.312], [4.446, 2.223, 11.389], [6.667, 4.269, 11.312], [2.223, 2.223, 11.862], [6.669, 2.223, 11.862]], "held_atoms": [0, 1, 2, 3, 4, 5, 6, 7, 8, 9, 10, 11, 12, 13, 14, 15], "kicked_atoms": [50], "direction_of_the_kick": [0, 0, 1], "moves_of_over_0.2_Å_by_the_end_of_the_trial_at_6.782_eV": {"Mo 50": [0.0, -0.01, 4.04], "N 56": [0.25, 0.0, 0.01], "N 57": [-0.25, 0.0, 0.01]}}, "notes_on_the_results": {"doubts": ["r²SCAN gives this metal's slab magnetic moments, which the real one probably lacks."]}, "run_times": ["r²SCAN relaxation in VASP (58 atoms): 2,250 s on 32 vCPUs (Intel Xeon).", "single point in VASP (r²SCAN), 6 runs (57 to 58 atoms): 1,060 to 5,607 s each on 32 vCPUs (AMD EPYC, Intel Xeon).", "single points of a free atom or molecule in VASP, in several spin states (r²SCAN) (1 atoms): 260 s on 16 vCPUs (AMD EPYC).", "a leg of a r²SCAN trajectory in VASP, 15 runs (58 atoms): 2,150 to 9,198 s each on 32 vCPUs (AMD EPYC, Intel Xeon).", "single points in VASP (r²SCAN, r²SCAN+rVV10, PBEsol, RPBE), 2 runs (57 to 58 atoms): 1,889 to 2,230 s each on 32 vCPUs (AMD EPYC).", "single points of a free atom or molecule in VASP, in several spin states (r²SCAN, r²SCAN+rVV10, PBEsol, RPBE) (1 atoms): 277 s on 16 vCPUs (AMD EPYC).", "r²SCAN single point in VASP, with Bader's charges by critic2 (58 atoms): 993 s on 32 vCPUs (AMD EPYC)."]}